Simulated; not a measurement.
{"film": "amorphous In–Ga oxide (In:Ga = 1:1)", "defect": "one H in an oxygen vacancy", "method": "Plane-wave PAW DFT in VASP 6.6.1, with the potentials In_d, Ga_d_GW, Zn, O and H, at 450 eV, in a periodic amorphous cell of about 72 metal atoms, made self-consistent at the one k-point (¼, ¼, ¼). Each run begins with a rough one in PBEsol, which in a charged cell gives a BRMIX warning, as it starts from neutral atoms. Every run is a single point at a structure that r²SCAN relaxed in our DFT code, in a cell that a learned potential had quenched. A defect's structure is a minimum from a search about one site. It needn't be the lowest there, nor its charge the stable one. The cell has one defect for about 100 O, and a uniform background cancels any charge. Its O are matched to the perfect film's by the least movement, which also names any vacant site, and a distance from the defect is from the nearest of that site and its H. r²SCAN and LAK are meta-GGAs, and HSE06 is a screened hybrid. A quadrupole coupling, as NMR sees it, is C_Q = eQV_zz/h, where V_zz is the largest principal value in size of the electric field gradient at the nucleus, with the atoms at rest and no spin. η is that tensor's asymmetry, from 0 to 1, and near 1 the sign of C_Q means little. Q is 2.85783 for ²H, −25.58 for ¹⁷O, 772 for ¹¹⁵In, 107 for ⁷¹Ga and 122 for ⁶⁷Zn, in mb (Pyykkö, Mol. Phys. 116, 1328, 2018), the last good to 8%. The cores are frozen, so their polarisation is left out. The atoms described are any H, any hydroxyl's O, the nearest metal to any H on metal and, where electrons are trapped, the nearby metal or pair of metals whose spheres gain most s electrons in r²SCAN. Beside an H, those must also match the metals that hold the electrons in our DFT code. If that leaves no O or no metal, the most changed one is added, which is that within 4 Å whose 1s level the defect moves most, up or down. In, Ga and Zn count as bonded to O within 2.65, 2.35 and 2.5 Å, and to H within 2.45, 2.2 and 2.25, and H to O within 1.3.", "film's_making": "The film is modelled by 8 cubic, periodic and stoichiometric cells of 180 atoms, with no surface and no hydrogen of their own. A learned potential cooled each from a melt, at 10 K/ps from 1,900 to 700 K, at no pressure. r²SCAN relaxed the cells to zero pressure, though a cube keeps a shear stress of about 1 GPa, and aged them: it put a vacancy (neutral, and +2) or a proton at each O, or a hydride beside each metal atom, relaxed, undid that and relaxed again, and kept any form that was over 0.04 eV lower with no O–O or metal–metal bond. A wider search can still find lower ones. A sputtered or ALD film isn't made so, and its structure may differ.", "known_errors": "Against PySCF's r²SCAN with all electrons in 11 small molecules, the gradients at In, Ga and Zn were on average 10 to 12% too small with the usual potentials, and 2 to 4% with semicore ones, which free the next s and p shells. With either they were about 4% too small at O, and 3% too large at H. In four cells of amorphous InGaZnO₄, semicore potentials raised In's by 10%, Ga's by 9% and Zn's by 4%. No value here is corrected for that. In five defects' cells with the usual potentials, a cutoff of 600 eV or four k-points moved an element's in r²SCAN by under 1% on average. No larger cell was tried, and no second code has repeated a film.", "lab_check": "Against seven measured couplings of Zn, Ga and O in crystalline oxides and hydroxides, r²SCAN's median miss was 20%, which misses our bar of 15%, LAK's 20% and HSE06's 18%. r²SCAN's were 20 to 26% too small at three Ga, 43% at the one Zn, and up to 17% too large at three O. With semicore potentials, which we tried afterwards, its median miss was 18%. We found none at In or H, or in a film.", "series": "Quadrupole couplings: single H atoms in oxygen vacancies in amorphous In–Ga oxide (In:Ga = 1:1)", "cell": {"name": "cell 1, site 124", "atoms_with_no_defect": "In36 Ga36 O108", "side_Å": 13.14, "film's_density_g/cm³": 6.02}, "charge": "−1", "hydrogen_is": "H on metal", "metals_about_the_vacant_site_in_the_perfect_film": "InGa2", "atoms_within_4_Å_of_the_defect_or_described_below,_by_their_numbers_in_this_cell,_xyz_in_Å": "the vacant site: -0.16 -2.69 -1.86; H 179: 0.00 0.00 0.00; In 5: -0.13 -1.45 -2.65; Ga 36: -0.28 1.46 -0.69; Ga 38: 0.34 -4.05 -2.77; In 29: 1.45 -0.99 1.13; O 99: -0.42 -5.08 -1.37; O 146: -0.30 -2.28 0.92; Ga 51: -1.83 -1.76 0.07; O 81: 0.16 0.64 -2.46; O 147: -1.09 2.06 1.03; O 153: -2.06 -0.93 -1.56; O 157: 1.17 0.82 2.39; O 145: 2.87 0.18 -0.01; Ga 70: -0.64 1.13 2.57; O 178: 1.16 2.61 -0.68; O 117: 2.11 -4.73 -2.07; O 79: -1.19 -1.40 -4.44; O 141: -0.70 -4.80 -4.17; O 108: 2.37 -2.66 0.23; O 131: -2.52 -3.52 0.35; O 175: -1.97 2.39 -1.38; O 127: -1.03 -0.58 3.20; O 140: 1.75 -3.95 -4.43; Ga 64: 3.21 -3.42 -1.19; O 88: -3.02 -4.61 -2.51; O 164: -3.12 -1.21 1.27; O 105: 3.34 -2.05 -2.57; Ga 49: 3.08 1.93 -0.80; In 12: 1.25 -5.80 -0.37; In 19: -3.15 -1.69 -3.91; Ga 48: -1.02 -4.09 1.56; In 9: -3.30 0.87 -1.87; In 27: -2.30 -5.78 -0.84", "about_this_form": ["Its H is bonded as at charge +1, and metals nearby trap the two further electrons. Except in Ga-rich films with no In, such forms nearly always lie over their site's form at +1 in HSE06, even with the Fermi level at the conduction edge."], "nuclei": [{"nucleus": "²H of atom 179", "is": "an H on metal", "neighbours_(and_how_many_O_each_metal_has)": "Ga at 1.64 Å (4 O), In at 2.09 Å (5 O); nearest O at 2.48 and 2.54 Å", "C_Q_MHz": {"r²SCAN": 0.068, "LAK": 0.071, "HSE06": 0.07}, "η": {"r²SCAN": 0.16, "LAK": 0.17, "HSE06": 0.17}}, {"nucleus": "¹⁷O of atom 146", "is": "the most changed O within 4 Å", "neighbours_(and_how_many_O_each_metal_has)": "Ga at 1.82 Å (4 O), Ga at 2.05 Å (5 O), In at 2.19 Å (5 O)", "from_the_defect_Å": 2.48, "in_the_perfect_film": "Ga at 1.90 Å (4 O), Ga at 1.92 Å (5 O), In at 2.24 Å (6 O)", "moved_from_there_Å": 2.03, "in_the_perfect_film_in_r²SCAN": {"C_Q_MHz": 5.86, "η": 0.2}, "C_Q_MHz": {"r²SCAN": 5.76, "LAK": 5.4, "HSE06": 5.97}, "η": {"r²SCAN": 0.09, "LAK": 0.1, "HSE06": 0.09}}, {"nucleus": "⁷¹Ga of atom 36", "is": "the nearest metal to an H on metal", "neighbours": "O at 1.84, 2.00, 2.00 and 2.05 Å; H at 1.64 Å; nearest metal In at 3.29 Å", "from_the_defect_Å": 1.64, "in_the_perfect_film": "O at 1.88, 1.92, 1.92, 2.05 and 2.13 Å; nearest metal In at 3.19 Å", "moved_from_there_Å": 0.26, "in_the_perfect_film_in_r²SCAN": {"C_Q_MHz": 12.6, "η": 0.31}, "C_Q_MHz": {"r²SCAN": 13.3, "LAK": 13.3, "HSE06": 13.6}, "η": {"r²SCAN": 0.75, "LAK": 0.78, "HSE06": 0.71}}, {"nucleus": "¹¹⁵In of atom 5", "is": "a metal with a share of the trapped electrons", "neighbours": "O at 2.08, 2.11 and 2.27 Å; nearest metal Ga at 2.65 Å", "from_the_defect_Å": 1.47, "in_the_perfect_film": "O at 2.04, 2.07, 2.15, 2.16 and 2.21 Å; nearest metal Ga at 2.86 Å", "moved_from_there_Å": 0.94, "s_electrons_gained_in_r²SCAN": 0.19, "in_the_perfect_film_in_r²SCAN": {"C_Q_MHz": -150, "η": 0.52}, "C_Q_MHz": {"r²SCAN": -421, "LAK": -431, "HSE06": -446}, "η": {"r²SCAN": 0.85, "LAK": 0.82, "HSE06": 0.82}}, {"nucleus": "⁷¹Ga of atom 38", "is": "a metal with a share of the trapped electrons", "neighbours": "O at 1.90, 1.90, 2.02 and 2.18 Å; nearest metal In at 2.65 Å", "from_the_defect_Å": 1.71, "in_the_perfect_film": "O at 1.83, 1.86, 1.86 and 1.94 Å; nearest metal In at 3.06 Å", "moved_from_there_Å": 0.42, "s_electrons_gained_in_r²SCAN": 0.05, "in_the_perfect_film_in_r²SCAN": {"C_Q_MHz": 12.9, "η": 0.27}, "C_Q_MHz": {"r²SCAN": 12.2, "LAK": 12.5, "HSE06": 12.7}, "η": {"r²SCAN": 0.4, "LAK": 0.52, "HSE06": 0.41}}], "other_atoms_within_4_Å": {"columns": "the atom (and its neighbours), its distance from the defect in Å, C_Q in MHz in the perfect film in r²SCAN, the same here in r²SCAN, LAK and HSE06, and η here in r²SCAN", "rows": ["In 29 (5 O and 1 H, was 6 O) 2.09 126 215 213 227 0.55", "O 99 (In2Ga) 2.46 4.89 4.50 4.03 4.82 0.67", "Ga 51 (4 O) 2.54 -10.0 22.1 22.2 23.0 0.72", "O 81 (InGa2) 2.54 5.56 5.45 5.09 5.70 0.48", "O 147 (InGa2, was In2Ga2) 2.55 -2.71 -4.13 -3.89 4.32 0.98", "O 153 (In2Ga) 2.61 5.64 4.34 4.10 4.51 0.81", "O 157 (InGa2, was In2Ga2) 2.78 4.01 6.14 5.76 6.38 0.08", "O 145 (In2Ga, was In3Ga) 2.87 2.65 4.21 3.92 4.40 0.67", "Ga 70 (4 O) 2.88 35.3 31.3 31.2 32.3 0.26", "O 178 (InGa3) 2.93 -2.55 2.34 2.21 2.46 0.68", "O 117 (In2Ga2) 3.06 2.99 -2.55 -2.54 -2.57 0.75", "O 79 (In3) 3.07 5.17 5.17 4.70 5.46 0.70", "O 141 (InGa2) 3.18 4.72 4.25 3.80 4.52 0.78", "O 108 (InGa2) 3.28 4.69 5.15 4.82 5.37 0.73", "O 131 (InGa3, was Ga3) 3.34 6.27 2.09 2.05 2.09 0.56", "O 175 (In2Ga2) 3.39 3.52 3.42 3.27 3.50 0.64", "O 127 (In2Ga) 3.41 5.58 5.42 5.06 5.67 0.43", "O 140 (In2Ga2, was In2Ga) 3.44 3.82 -2.31 -2.13 -2.45 0.56", "Ga 64 (5 O) 3.51 -15.3 -13.1 -13.2 -13.5 0.97", "O 88 (InGa2) 3.51 4.38 4.57 4.17 4.82 0.62", "O 164 (InGa2, was In2Ga) 3.58 4.77 4.01 3.77 4.18 0.31", "O 105 (InGa2) 3.62 4.45 5.54 5.20 5.75 0.08", "Ga 49 (6 O) 3.72 -21.3 -17.4 -17.5 -18.0 0.58", "In 12 (5 O) 3.72 308 150 148 158 0.54", "In 19 (5 O, was 6 O) 3.77 216 -230 -230 -243 0.96", "Ga 48 (5 O, was 4 O) 3.79 14.6 -10.0 -10.0 -10.2 0.19", "In 9 (4 O, was 5 O) 3.89 178 267 266 279 0.41", "In 27 (6 O, was 5 O) 3.90 -213 242 239 254 0.26"]}, "run_times": ["r²SCAN ground state, with core levels and field gradients, in VASP, 2 runs (180 atoms): 722 to 832 s each on 16 vCPUs (AMD EPYC).", "LAK ground state, with core levels and field gradients, in VASP (180 atoms): 1,132 s on 16 vCPUs (AMD EPYC).", "HSE06 ground state, with core levels and field gradients, in VASP (180 atoms): 2,762 s on 16 vCPUs (AMD EPYC)."]}